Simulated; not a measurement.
{"material": "amorphous SiO₂/largely crystalline HfO₂ with an oxide layer of 75% Zr and 25% Ce", "family": "dipole layers between amorphous silica and largely crystalline hafnia", "design": {"dopant": "Ce", "codopant": "Zr", "share": 75}, "added_cations_1e14_per_cm2": {"Ce": 1.81, "Zr": 5.44}, "method": "Learned potentials made this structure. NEP89 quenched the two films, and PET-MAD relaxed them, and then, with every mass set to 25 u, melted the middle of the stack at 5000 K, held it at 3200 K for 4.5 ps, cooled it to 1400 K in 9 ps and then to 100 K, and relaxed it. r²SCAN at 500 eV (PAW, Γ point, dipole correction) then relaxed it for up to 12 steps, towards 0.12 eV/Å. Atoms tagged 0 stayed where the potentials put them, and those tagged 2 moved as one body. The undoped stacks' and crystalline oxides' values were calculated beforehand in the DFT code, with the same PAW files. A threshold shift is the vacuum step of a blank, which is the same stack with a layer of HfO₂, less this stack's.", "check_against_measurements": "This method missed its check: for six elements, differences between mean shifts were 0.32 V off, where 0.25 was allowed and predicting no change gives 0.44. That supports a large change's direction, and not its size. The other quantities are unchecked. No measured shift was compared for Ce. No measured shift was compared for Zr.", "limits": "There is no silicon channel, gate metal or fixed charge, and the layer was put at the interface by hand. The potentials have no explicit long-range electrostatics. PET-MAD's energies favour large dipoles more than r²SCAN's do, so it probably exaggerates differences between layers. The slab's free faces can set its gap. The melt's height is fixed by an assumed volume for each oxide, which the added thickness mostly repeats.", "note": "This is one small glass. Its step scatters from glass to glass by 0.6 to 1.2 V, depending on the layer, so only the mean of many is a prediction. A state's shares are as the DFT code divides it among the atoms, and another division would give other shares.", "zero_of_the_shifts": "The blank only adds HfO₂ to HfO₂, which should shift nothing, yet its vacuum step lies 0.26 ± 0.05 V from that of the stack with no layer, for an unknown cause. So the zero of these shifts is unsure by about that much, and those from the blank were mostly more negative than the measured ones.", "threshold_shift_of_all_cells_V": {"mean": -0.289, "standard_error": 0.06, "cells": 124, "mean_from_the_stack_with_no_layer": -0.02}, "r2SCAN": {"vacuum_step_hafnia_less_silica_eV": -1.562, "slab_gap_eV": 1.951, "highest_filled_state_shares": {"O": 0.95, "Si": 0.01, "Hf": 0.03, "Zr": 0.01, "Ce": 0.01}, "lowest_empty_state_shares": {"O": 0.03, "Si": 0.0, "Hf": 0.0, "Zr": 0.0, "Ce": 0.96}, "threshold_shift_V": 0.145, "largest_force_left_eV_per_angstrom": 0.103, "dopants": {"Ce": {"effective_coordination_number": 4.82, "oxygen_bond_angstrom": 2.213, "share_of_its_oxygens_on_Si": 0.55, "share_of_its_oxygens_on_Hf": 0.27}, "Zr": {"effective_coordination_number": 5.34, "oxygen_bond_angstrom": 2.085, "share_of_its_oxygens_on_Si": 0.32, "share_of_its_oxygens_on_Hf": 0.61}}, "Si_O_Si_bridges": 41, "oxygens_on_one_Si": 14, "O_O_bonds": 0}, "structure_from_the_learned_potentials": {"cell_angstrom": [10.5, 10.5, 29.0], "elements": "O O O O O O Si O O O O O Si Si O O Si O O Si O O Si Si O O O Si O Si Si O O O O O Si O O O Si O O Si Si Si O Si Si Si Si Si O O Si Si O O O O O Si O O Si O O O O O O O Hf O Hf Hf O Hf Hf Hf O Hf O O O O O O O Hf Hf O Hf Hf O O O O Hf O O O Hf O O O O Hf O O O O O Hf O O O Hf Hf Hf O Hf O O O Hf Hf O O O O O O O O O O Hf Hf O O O Hf O Zr Zr O O O Zr O O Zr O O O O Ce O O Zr O O O Zr O Ce O", "tags": "110111010000111101000011111101010110011010100010111110011111100110000001211121212222122121212111212211212112111221112111122221221122122221211122111111111111111111111111", "positions_angstrom": [[10.185, 0.295, 14.3], [2.388, 9.267, 13.376], [5.738, 10.232, 6.195], [1.151, 4.293, 11.323], [0.337, 7.261, 11.817], [5.133, 1.263, 10.17], [6.43, 6.566, 7.423], [6.449, 3.813, 11.107], [1.25, 0.537, 7.308], [0.655, 1.933, 5.188], [3.642, 8.702, 6.633], [6.142, 5.999, 8.945], [2.724, 9.066, 15.042], [4.765, 6.329, 9.856], [10.062, 1.314, 8.996], [7.77, 9.648, 14.972], [0.728, 7.141, 7.824], [2.31, 1.785, 9.349], [9.621, 7.134, 5.278], [8.644, 1.46, 8.162], [10.139, 5.967, 7.582], [3.02, 0.403, 5.515], [2.702, 4.755, 11.586], [9.163, 9.554, 14.107], [6.718, 9.576, 10.848], [7.526, 1.523, 11.336], [9.143, 8.541, 10.217], [10.302, 3.993, 12.221], [0.461, 9.756, 5.082], [6.168, 6.865, 12.484], [0.999, 1.764, 8.345], [5.796, 5.418, 13.148], [2.16, 6.698, 7.172], [0.966, 7.537, 9.37], [3.475, 3.426, 12.088], [4.944, 6.432, 6.709], [1.363, 0.512, 5.692], [7.851, 2.603, 9.037], [8.709, 9.628, 12.551], [7.773, 0.113, 7.936], [3.65, 0.819, 9.596], [8.379, 9.39, 5.766], [9.074, 3.792, 11.171], [7.14, 9.61, 6.823], [4.124, 10.233, 6.572], [3.674, 7.267, 7.344], [5.499, 0.65, 12.694], [10.28, 2.947, 6.172], [0.208, 8.273, 10.587], [8.034, 8.771, 11.378], [2.102, 10.2, 12.03], [7.749, 2.995, 10.625], [8.268, 6.996, 16.741], [0.056, 8.493, 7.229], [9.87, 8.713, 5.776], [6.201, 0.576, 11.227], [1.751, 1.105, 12.738], [0.862, 9.642, 11.146], [8.666, 4.222, 16.5], [7.636, 7.31, 12.006], [9.993, 8.177, 14.388], [9.252, 5.818, 6.225], [8.962, 2.128, 6.71], [5.202, 7.068, 11.212], [0.646, 1.515, 13.856], [9.746, 4.379, 5.582], [3.961, 7.389, 8.939], [6.796, 8.162, 7.486], [7.65, 5.815, 6.631], [4.055, 0.388, 8.066], [0.745, 3.134, 7.488], [3.234, 10.336, 10.856], [5.261, 6.641, 22.387], [4.026, 1.73, 14.953], [5.419, 0.423, 18.641], [5.068, 5.614, 18.169], [5.26, 2.757, 23.861], [6.81, 8.182, 19.794], [3.51, 4.053, 23.491], [3.384, 3.214, 16.226], [1.761, 2.757, 23.863], [7.012, 9.304, 23.488], [0.011, 0.274, 22.102], [7.01, 2.803, 21.906], [10.254, 9.758, 18.484], [5.263, 8.009, 23.858], [5.26, 10.449, 23.913], [5.129, 1.678, 20.204], [3.509, 2.802, 21.906], [0.092, 3.001, 19.87], [3.511, 9.303, 23.488], [0.18, 6.868, 18.188], [7.008, 4.053, 23.491], [6.963, 3.511, 19.932], [3.356, 6.862, 18.277], [1.635, 4.405, 16.424], [3.511, 0.275, 22.099], [3.347, 1.773, 17.979], [8.759, 6.639, 22.389], [0.014, 8.054, 21.902], [7.338, 9.901, 18.711], [9.061, 1.52, 20.189], [0.011, 9.301, 23.49], [1.855, 9.359, 19.734], [3.512, 5.526, 22.102], [7.008, 5.159, 18.602], [3.787, 9.774, 18.248], [1.76, 6.639, 22.386], [7.122, 2.143, 18.501], [10.247, 5.143, 13.389], [1.776, 4.214, 20.03], [8.761, 8.008, 23.86], [8.76, 10.45, 23.918], [10.452, 3.146, 16.522], [5.087, 4.244, 19.907], [3.932, 4.317, 14.648], [0.012, 2.801, 21.909], [0.159, 8.159, 19.722], [8.863, 0.697, 18.352], [3.444, 2.964, 19.752], [1.738, 6.876, 20.252], [5.262, 1.39, 22.388], [3.512, 8.052, 21.904], [1.76, 5.199, 23.914], [5.26, 5.199, 23.915], [1.769, 5.543, 18.473], [1.761, 1.389, 22.39], [8.762, 2.758, 23.863], [5.96, 7.647, 18.07], [5.144, 6.283, 16.137], [8.757, 5.199, 23.917], [7.009, 5.525, 22.101], [1.793, 1.638, 20.251], [7.014, 8.054, 21.903], [1.76, 8.007, 23.857], [7.013, 0.277, 22.1], [1.762, 10.448, 23.916], [3.611, 8.27, 19.732], [0.01, 4.053, 23.492], [6.048, 0.755, 16.69], [5.232, 6.863, 20.273], [8.716, 7.267, 19.987], [8.763, 1.39, 22.392], [0.008, 5.525, 22.103], [7.092, 2.791, 16.422], [1.893, 0.152, 18.116], [6.675, 2.33, 14.535], [8.898, 1.64, 16.567], [5.366, 3.724, 16.879], [8.896, 5.659, 18.125], [3.393, 4.332, 18.111], [1.899, 9.845, 16.206], [0.759, 6.826, 13.62], [1.237, 2.171, 15.231], [10.263, 2.641, 13.116], [5.656, 7.707, 13.784], [3.61, 5.245, 10.295], [6.669, 7.991, 16.041], [2.445, 7.415, 15.015], [5.292, 9.47, 20.167], [5.464, 0.467, 14.771], [8.852, 4.227, 20.037], [0.386, 1.842, 18.086], [10.5, 4.33, 18.24], [4.149, 6.242, 14.409], [4.316, 9.334, 15.27], [5.354, 3.216, 12.913], [2.652, 5.92, 12.772]]}, "structure_after_r2SCAN": {"cell_angstrom": [10.5, 10.5, 29.0], "elements": "O O O O O O Si O O O O O Si Si O O Si O O Si O O Si Si O O O Si O Si Si O O O O O Si O O O Si O O Si Si Si O Si Si Si Si Si O O Si Si O O O O O Si O O Si O O O O O O O Hf O Hf Hf O Hf Hf Hf O Hf O O O O O O O Hf Hf O Hf Hf O O O O Hf O O O Hf O O O O Hf O O O O O Hf O O O Hf Hf Hf O Hf O O O Hf Hf O O O O O O O O O O Hf Hf O O O Hf O Zr Zr O O O Zr O O Zr O O O O Ce O O Zr O O O Zr O Ce O", "tags": "110111010000111101000011111101010110011010100010111110011111100110000001211121212222122121212111212211212112111221112111122221221122122221211122111111111111111111111111", "positions_angstrom": [[10.266, 0.131, 14.061], [2.485, 9.142, 13.268], [5.738, 10.232, 6.195], [1.155, 4.192, 11.184], [0.293, 7.098, 11.743], [5.11, 1.254, 10.16], [6.43, 6.566, 7.423], [6.408, 3.81, 10.986], [1.25, 0.537, 7.308], [0.655, 1.933, 5.188], [3.642, 8.702, 6.633], [6.142, 5.999, 8.945], [2.826, 8.915, 14.92], [4.738, 6.28, 9.81], [10.058, 1.325, 9.0], [7.831, 9.531, 14.813], [0.728, 7.141, 7.824], [2.302, 1.765, 9.356], [9.621, 7.134, 5.278], [8.644, 1.46, 8.162], [10.139, 5.967, 7.582], [3.02, 0.403, 5.515], [2.711, 4.63, 11.457], [9.206, 9.425, 13.921], [6.773, 9.538, 10.616], [7.472, 1.531, 11.294], [9.193, 8.448, 10.067], [10.322, 3.886, 12.097], [0.461, 9.756, 5.082], [6.216, 6.734, 12.344], [0.999, 1.764, 8.345], [5.88, 5.291, 13.022], [2.16, 6.698, 7.172], [1.042, 7.488, 9.353], [3.505, 3.304, 11.928], [4.944, 6.432, 6.709], [1.363, 0.512, 5.692], [7.816, 2.597, 8.985], [8.686, 9.495, 12.388], [7.773, 0.113, 7.936], [3.635, 0.794, 9.573], [8.379, 9.39, 5.766], [9.043, 3.789, 11.096], [7.14, 9.61, 6.823], [4.124, 10.233, 6.572], [3.674, 7.267, 7.344], [5.538, 0.416, 12.562], [10.28, 2.947, 6.172], [0.221, 8.16, 10.552], [8.041, 8.674, 11.177], [2.165, 10.06, 11.93], [7.72, 2.997, 10.556], [8.494, 6.766, 16.545], [0.056, 8.493, 7.229], [9.87, 8.713, 5.776], [6.224, 0.492, 11.103], [1.851, 0.996, 12.569], [0.87, 9.512, 11.138], [8.844, 4.004, 16.32], [7.632, 7.193, 11.746], [9.999, 8.038, 14.238], [9.252, 5.818, 6.225], [8.962, 2.128, 6.71], [5.12, 6.991, 11.199], [0.692, 1.377, 13.629], [9.746, 4.379, 5.582], [3.961, 7.389, 8.939], [6.796, 8.162, 7.486], [7.65, 5.815, 6.631], [4.055, 0.388, 8.066], [0.745, 3.134, 7.488], [3.254, 10.189, 10.726], [5.495, 6.37, 22.155], [4.166, 1.551, 14.77], [5.654, 0.176, 18.45], [5.292, 5.403, 17.975], [5.495, 2.486, 23.628], [7.047, 7.935, 19.563], [3.745, 3.782, 23.258], [3.597, 3.034, 16.057], [1.995, 2.487, 23.631], [7.246, 9.034, 23.256], [0.245, 0.004, 21.87], [7.245, 2.533, 21.674], [10.472, 9.547, 18.324], [5.498, 7.739, 23.626], [5.495, 10.179, 23.68], [5.36, 1.433, 19.988], [3.743, 2.532, 21.674], [0.301, 2.774, 19.651], [3.745, 9.033, 23.256], [0.416, 6.66, 17.955], [7.243, 3.783, 23.258], [7.189, 3.29, 19.725], [3.576, 6.648, 18.078], [1.85, 4.187, 16.261], [3.745, 0.005, 21.867], [3.553, 1.586, 17.769], [8.993, 6.369, 22.156], [0.249, 7.783, 21.67], [7.576, 9.662, 18.5], [9.278, 1.273, 19.977], [0.246, 9.03, 23.257], [2.077, 9.1, 19.563], [3.746, 5.255, 21.869], [7.229, 4.988, 18.46], [3.991, 9.58, 18.085], [1.995, 6.369, 22.154], [7.35, 1.926, 18.292], [10.318, 4.963, 13.338], [1.997, 3.947, 19.821], [8.996, 7.738, 23.627], [8.995, 10.18, 23.685], [10.626, 2.95, 16.328], [5.313, 4.004, 19.703], [4.073, 4.16, 14.469], [0.246, 2.53, 21.676], [0.387, 7.92, 19.502], [9.079, 0.471, 18.133], [3.68, 2.737, 19.537], [1.952, 6.612, 20.034], [5.496, 1.12, 22.156], [3.746, 7.782, 21.672], [1.995, 4.928, 23.682], [5.495, 4.929, 23.683], [1.99, 5.315, 18.276], [1.995, 1.119, 22.158], [8.996, 2.488, 23.631], [6.17, 7.452, 17.834], [5.282, 6.104, 15.94], [8.992, 4.929, 23.684], [7.244, 5.255, 21.869], [2.025, 1.355, 20.001], [7.249, 7.784, 21.671], [1.995, 7.737, 23.625], [7.248, 0.007, 21.868], [1.996, 10.178, 23.684], [3.843, 8.048, 19.52], [0.244, 3.783, 23.26], [6.22, 0.559, 16.508], [5.469, 6.622, 20.036], [8.953, 7.014, 19.763], [8.997, 1.12, 22.159], [0.243, 5.255, 21.87], [7.293, 2.557, 16.208], [2.092, -0.027, 18.018], [6.782, 2.137, 14.335], [9.09, 1.426, 16.351], [5.599, 3.56, 16.667], [9.119, 5.455, 17.946], [3.626, 4.136, 17.928], [2.023, 9.708, 16.079], [0.797, 6.672, 13.533], [1.31, 2.026, 14.978], [10.278, 2.466, 12.878], [5.791, 7.582, 13.668], [3.591, 5.166, 10.17], [6.876, 7.723, 15.811], [2.517, 7.269, 14.884], [5.544, 9.219, 19.962], [5.594, 0.257, 14.607], [9.081, 3.992, 19.843], [0.567, 1.632, 17.88], [10.709, 4.129, 18.049], [4.231, 6.095, 14.255], [4.422, 9.15, 15.13], [5.382, 3.048, 12.777], [2.679, 5.766, 12.671]]}, "run_times": ["melt and quench of 2 cells with the learned potential PET-MAD, 64 runs (168 atoms): 2,177 to 7,781 s each on 4 vCPUs (AMD EPYC, Intel Xeon).", "r²SCAN relaxation, 128 runs (168 atoms): 385 to 3,536 s each on 16 vCPUs (AMD EPYC, Intel Xeon).", "HSE06 single point, 4 runs (168 atoms): 550 to 2,776 s each on 16 vCPUs (AMD EPYC, Intel Xeon)."]}